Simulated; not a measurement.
{"formula": "MgCd3Te4", "space_group": "I-42m", "property": "vacancy", "of": {"defect": "Cd vacancy", "site": ["Cd", "4d", 0, 0.5, 0.25], "charge": 0}, "method": {"name": "r²SCAN+rVV10 supercell, relaxed in a fixed cell", "program": "dft", "known_error": "In 25 pure metals the vacancy's energy was 0.3 eV from the measured one on average and up to 1.1 eV off, and five vacancies other than O's in compounds with a gap were 0.2 to 1.1 eV too low; no alloy or metallic compound was checked, and of magnetic compounds only two oxides, whose O vacancies were 0.3 and 0.9 eV too high."}, "notes": ["It is in a supercell of 64 atoms that repeats every 13.0 Å.", "In the compound the chemical potential of Cd is at most its element's, and wherever it is lower, the vacancy costs less by as much.", "Only the neutral defect was calculated, though in a crystal with a gap a charged one may cost less.", "An element's sites are numbered in the order in which the structure lists them.", "The values leave out spin–orbit coupling.", "The remaining notes are on the crystal's structure and ground state.", "The gap in r²SCAN+rVV10 is typically 20 to 30% too narrow, by our tests.", "With spin–orbit coupling a gap in r²SCAN+rVV10 is usually too narrow, so it needn't be nearer the real one than the gap without."], "structure": {"cell": {"a": 6.497, "c": 12.993}, "sites": [["Mg", "2a", 0, 0, 0], ["Cd", "2b", 0, 0, 0.5], ["Cd", "4d", 0, 0.5, 0.25], ["Te", "8i", 0.2472, 0.2472, 0.1237]], "relaxed_in": "r²SCAN+rVV10", "starting_structure": "a calculated one from the Alexandria database"}, "values": {"formation_energy_with_its_atom_put_in_its_element_eV": 3.14, "element_as": "hcp Cd (space group P6_3/mmc)", "change_of_net_moment_muB": 0.0}, "ground_state": {"method": "r²SCAN+rVV10", "program": "dft", "energy_above_hull_meV_per_atom": 2, "magnetic_order": "none"}, "notes_on_the_results": {"notes": ["Of the sites that DFT relaxed, the cheapest is Cd2. With no atom moved, it would take 3.38 eV in a run without spin, and perhaps far less with spin.", "Relaxing moves the nearest atoms: 4 Te by 0.24 to 0.67 Å inwards. The only distance that shortens by 0.4 Å or more, to under 3.6 Å, is Te–Te, from 4.59 to 2.82 Å.", "The crystal's gap in r²SCAN+rVV10 is 1.64 eV, and the vacancy leaves no level deep in it, and no free electrons or holes. Its empty levels lie down to about 0.3 eV under the conduction band.", "A learned potential (PET-OMat) gave DFT its first guesses, and found no other low minimum by pushing the atoms around this vacancy. Four further starting structures for DFT had a new bond between two of the vacancy's anions. One of those gave the lowest form. Also relaxed: Cd2 from its first guess, at the same energy (its largest move is Te's 0.28 Å); Cd1 from its first guess, 0.02 eV higher (its largest move is Te's 0.29 Å); Cd1 from a starting structure with bonded anions, 0.02 eV higher (its largest move is Te's 0.89 Å and its shortest new contact is Te–Te at 2.81 Å); Cd2 from a starting structure with bonded anions, 0.10 eV higher; Cd1 from a starting structure with bonded anions, 0.23 eV higher."]}, "run_times": {"this_property": ["The learned potential PET-OMat, relaxations of a supercell with a vacancy (63 atoms, 2 defect positions): 33 s on 16 vCPUs (AMD EPYC).", "r²SCAN+rVV10 relaxation in a fixed cell, 7 runs (4 k-points): from 23 s (63 atoms, 4 steps) to 57 s (63 atoms, 7 steps) on 16 vCPUs (AMD EPYC), summing to 5.2 min.", "r²SCAN+rVV10 single point, 18 runs (63 atoms): from 21 s (4 k-points) to 2.2 min (4 k-points, spin-polarised) on 16 vCPUs, summing to 17 min.", "r²SCAN+rVV10 single point, 2 runs (8 atoms): 8 s (32 k-points) and 13 s (128 k-points) on 4 vCPUs (AMD EPYC).", "Together these used 6.0 vCPU-hours.", "Its runs, timed or not, include those on the perfect crystal, but not any shared ones behind its element's energy."]}}